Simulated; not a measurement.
{"formula": "Rb3CeAc3O8", "space_group": "R-3m", "property": "electric field gradients and quadrupole couplings", "method": {"name": "r²SCAN", "program": "dft", "known_error": "In our tests on 74 crystals, 83 quadrupole couplings of various elements lay typically 10% from the measured ones, and within 25% four times in five, though small ones can be far off."}, "notes": ["The gradients are for atoms at rest. Vzz is the tensor's principal value of largest size. A coupling is the size of eQVzz/h, for the isotope's tabulated quadrupole moment Q (Stone, IAEA, INDC(NDS)-0833, 2021). A site's number counts its element's sites in the structure's order.", "Spin–orbit coupling is left out, which can move the gradients at and beside Ce. In our tests it moved some heavy elements' by next to nothing, and Bi's in Bi₂Se₃ by over half.", "We haven't compared a gradient at Ac with measurement, so the known error doesn't cover it.", "The remaining notes are on the crystal's structure and ground state.", "The gap in r²SCAN is typically 20 to 30% too narrow, by our tests.", "With spin–orbit coupling a gap in r²SCAN is usually too narrow, so it needn't be nearer the real one than the gap without."], "caution": "Some of these results are doubtful; see the notes after them.", "values": {"sites": {"Rb": {"Vzz_1e21_V_per_m2": -6.97, "asymmetry": 0.04, "Vzz_axis": "at 54° to its shortest bond (to O)", "isotope": "87Rb", "quadrupole_coupling_size_MHz": 22.5, "highest_NQR_line_MHz": 11.3}, "Ce": {"Vzz_1e21_V_per_m2": 23.7, "asymmetry": 0.0}, "Ac": {"Vzz_1e21_V_per_m2": 54.7, "asymmetry": 0.34}, "O1": {"Vzz_1e21_V_per_m2": 1.69, "asymmetry": 0.0, "isotope": "17O", "quadrupole_coupling_size_MHz": 1.05, "highest_NQR_line_MHz": 0.315}, "O2": {"Vzz_1e21_V_per_m2": -1.04, "asymmetry": 0.94, "isotope": "17O", "quadrupole_coupling_size_MHz": 0.641, "highest_NQR_line_MHz": 0.171}}}, "structure": {"cell": {"a": 7.601, "c": 19.767}, "sites": [["Rb", "9d", 0.5, 0, 0.5], ["Ce", "3a", 0, 0, 0], ["Ac", "9e", 0.5, 0, 0], ["O", "6c", 0, 0, 0.2716], ["O", "18h", 0.152, 0.848, 0.0565]], "relaxed_in": "r²SCAN", "starting_structure": "a calculated one from the Alexandria database"}, "ground_state": {"method": "r²SCAN", "program": "dft", "energy_above_hull_meV_per_atom": 34, "magnetic_order": "none"}, "notes_on_the_results": {"notes": ["Among the atoms of Rb, Vzz lies along 3 different directions.", "Where the asymmetry is near 1, Vzz's sign and axis say little."]}, "run_times": {"this_property": ["r²SCAN single point with electric field gradients (15 atoms, 5×5×5 k-mesh): 39 s on 4 vCPUs (Intel Xeon)."]}}